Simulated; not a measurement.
{"title": "Selective deposition: a molecule's loss from a full layer of PhSH [benzenethiol] on amorphous Si₃N₄ with 4.3 NH₂ and 4.3 NH per nm², by heat", "notation": "A star marks what is bound to the surface. Where an atom or a bond is called the face's, it may be the layer's.", "scope": "Only a few sorts of loss were searched, and “the by-product” is whatever leaves the layer. The molecule's going back as it came isn't among them. A step that takes a proton of the face's was tried only for a molecule with one nearby. No other isomer of what leaves was searched.", "series": [{"series": "Selective deposition: a molecule's loss from a layer of PhSH [benzenethiol] on each surface, by heat", "what_changes": "the surface"}, {"series": "Selective deposition: a molecule's loss from a layer of each inhibitor on amorphous Si₃N₄ with 4.3 NH₂ and 4.3 NH per nm², by heat", "what_changes": "the inhibitor"}], "method": {"slab": "The slab was cut from a glass that learned NEP potentials quenched from the melt, and that r²SCAN+rVV10 relaxed to zero stress. Its lower part is held, and the cut bonds there are capped with H. The learned PET-MAD-S 1.6 annealed both the glass and the slab's top, and r²SCAN+rVV10 then chose among several forms. It carries a layer of C₆H₅S from PhSH, held by S–Si bonds, in place of some of the face's NH₂ (PhSH + NH₂* → C₆H₅S* + NH₃), with 4 in the cell, or 3.4 per nm². Learned potentials proposed that packing, and it's full by our own criterion. For each sort of loss up to three molecules were tried, from the half that the potential finds better held (or the nearest pairs, for a disulfide), and the easiest is given. A weaker one may go sooner, and the last ones later. For this record DFT relaxed all but the 39 held atoms of the slab's 141 (Si₃₁C₂₄H₄₀N₄₂S₄), in a periodic cell of 10.73 by 10.87 Å at 87° (1.16 nm²) that is 30 Å high.", "dft": "Plane-wave PAW DFT in our DFT code, with a cutoff of 510 eV (around which the plane waves fade out), the Γ point alone, Gaussian smearing of 0.01 eV and a dipole correction. Each gas is one molecule in a box, at the same cutoff. Structures were converged on r²SCAN+rVV10's own forces, to 0.03 eV/Å unless a doubt says otherwise, by our optimiser, in which a learned potential only chooses the next point. Each energy is then a single point with a search for lower electronic states, magnetic ones included. The values in HSE06-D3(BJ), optB88-vdW, rev-vdW-DF2 and ωB97M-V are such single points on r²SCAN+rVV10's structures, and not those methods' own minima or saddles. VASP 6.6.1 repeated r²SCAN+rVV10's single points, with its own PAW datasets and a cutoff of 600 eV.", "search_for_reactions": "The sorts of reaction were chosen by rule, from the molecule's groups and the face's sites. Each was searched with the potential PET-MAD (PET-MAD-S 1.6, learned from r²SCAN without spin), with D3(BJ) added, from many conformers at a few sites of each kind, by climbing from half-made bonds and by driving them. DFT followed the likeliest paths of the likeliest sorts, going by their tops and by how firmly their products are held. A product is its own path's, where one was joined, and a lower one may lie at another site. No barrier was searched for between the layer and a path's own start. A lower path, or another reaction altogether, may exist.", "warnings": "The optimiser's points go through the program's interface for dynamics, which can warn of a trajectory's energy whenever the search jumps to an unrelated structure. A real change of electronic state at a given structure shows against its single point, and is then listed as a doubt.", "states": "All of these are r²SCAN+rVV10's, unless a key names another method. An atom's number is its place in the cell, and a bonded neighbour is any atom within about 1.3 times the sum of the covalent radii, which at a saddle can be a mere contact. A slab's gap and edges are those of the whole thin slab at its k-points, surface states and underside included, so they aren't the material's own. The dipole is the whole cell's, and is positive where its positive end is on top. Positions are those of the molecule and the atoms that hold it, with the vacuum along +z."}, "known_errors": ["This method's transition states missed our check against measurements: r²SCAN+rVV10 put 18 of 19, mostly of small molecules on silicon and metals, lower against the gas than experiments do, and was off by 0.38 eV on average (76% of their mean size, or 3.7 decades in a rate at 250 °C), and rev-vdW-DF2 by 0.30 eV (59%). A second check judged r²SCAN+rVV10's mean errors by pass marks that we fixed beforehand. Its measurements are mostly of small molecules, and its desorptions mostly of weakly bound ones, near 200 K. The 55 free-energy barriers to desorption from metals were 22% off, mostly too high, which passes, but is no better than guessing one value for all (rev-vdW-DF2 was 30% off, mostly too low, and misses). Without Au and Ag r²SCAN+rVV10's error is 32%, which would miss. The 31 on bare oxides and graphite were 18% off, which passes (rev-vdW-DF2 was 29% off, and misses). The 20 prefactors of desorption were 1.5 decades off, mostly too high, which only just passes, but is no better than guessing one value for all. The 16 free-energy barriers to a first reaction on metals were 26% off, mostly too low, which misses (rev-vdW-DF2 was 26% off, mostly too low, and misses). The 14 free-energy barriers to a layer's decomposition on metals were 51% off, mostly too high, which misses, and is no better than guessing one value for all (rev-vdW-DF2 was 50% off, and misses). The worst was four times too high, in a perfect layer that left its fragments no free site, and 3 more layers gave no value. The 10 chances that a precursor reacts at a collision were 4.2 decades off, too high in 8, which misses, and is no better than guessing one value for all (rev-vdW-DF2 was 4.0 decades off, too high in 8, and misses). About half of those references are our estimates from the dose that saturates a face, whereas the calculation is for its best site. The 12 chances that H₂ or CH₄ reacts at a collision with a metal were 1.6 decades off, too high in 12, which passes (rev-vdW-DF2 was 1.0 decades off, too high in 10, and passes). The 43 full layers' densities were 27% off, which misses. On metals the outcome was right for 42 of 43 molecules that react on heating, and 18 of 27 that leave whole, which misses. Another 5 of its slowest cases hadn't ended. No rate was checked for a precursor of Mo, Ru or Hf, on a native oxide, or for any precursor on a layer.", "Outside the rates, energies are electronic ones, extrapolated to no smearing, with no zero-point, thermal or entropy terms and no spin–orbit coupling. They hold for this slab and coverage, and the slab's size wasn't varied for this case.", "The layer is one small, perfect patch, and its neighbours' rearranging adds noise to every energy. A molecule beside a gap, a step or an earlier loss may go much sooner. One that has made further bonds to the face or to its neighbours, which this layer leaves out, may go much later.", "These are calculated steps on ideal slabs, and no forecast of whether or where a film grows, even where the methods agree. A rule that we built on such steps called 22 of 50 published cases of selective deposition rightly (44%), where always saying “no selectivity” gets 25.", "The Si₃N₄ slab isn't in its lowest form. The values here count from the slab as it was prepared, unless they say otherwise."], "doubts": ["This is one patch of 1.2 nm² of one glass, whose sites differ from each other and from other patches'. Its top has tetrahedra that share an edge, which may be unusually reactive.", "Some of these results are doubtful; see the notes after them."], "reactions": [{"sort": "leaving with a proton of the face's", "equation": "C₆H₅S* + H* → PhSH", "outcome": "DFT joined no sound path from the reactants to the product. Nor did it find a saddle near the proposed top. DFT relaxed another start at this site to a minimum with the by-product still adsorbed, and that gives the products on the surface. No way to it was joined.", "doubts": ["Some of these results are doubtful; see the notes after them."], "values": [{"quantity": "energy of the constrained top, from the surface before it", "eV": {"r²SCAN+rVV10": 2.9, "HSE06-D3(BJ)": 3.06, "optB88-vdW": 2.68, "rev-vdW-DF2": 2.68, "ωB97M-V": 2.97, "r²SCAN+rVV10 in VASP": 2.92}, "agreement": "The slab's 5 methods with dispersion agree on the sign, and span 0.38 eV, or 13% of r²SCAN+rVV10's value."}, {"quantity": "reaction energy with all the products on the surface, from the surface before it", "eV": {"r²SCAN+rVV10": 2.99, "HSE06-D3(BJ)": 3.12, "optB88-vdW": 2.79, "rev-vdW-DF2": 2.76, "ωB97M-V": 3.01, "r²SCAN+rVV10 in VASP": 3.01}, "agreement": "The slab's 5 methods with dispersion agree on the sign, and span 0.36 eV, or 12% of r²SCAN+rVV10's value."}, {"quantity": "reaction energy with the by-product in the gas, from the surface before it", "eV": {"r²SCAN+rVV10": 3.82, "HSE06-D3(BJ)": 4.09, "optB88-vdW": 3.8, "rev-vdW-DF2": 3.56, "ωB97M-V": 3.95, "r²SCAN+rVV10 in VASP": 3.86}, "agreement": "The slab's 5 methods with dispersion agree on the sign, and span 0.53 eV, or 14% of r²SCAN+rVV10's value."}, {"quantity": "desorption energy of the by-product, which includes the surface's relaxation afterwards, with no barrier searched for", "eV": {"r²SCAN+rVV10": 0.83, "HSE06-D3(BJ)": 0.97, "optB88-vdW": 1.01, "rev-vdW-DF2": 0.79, "ωB97M-V": 0.94, "r²SCAN+rVV10 in VASP": 0.84}, "agreement": "The slab's 5 methods with dispersion agree on the sign, and span 0.22 eV, or 27% of r²SCAN+rVV10's value."}], "states": [{"state": "the constrained top", "lengths_Å": {"H89–S106": 1.35, "N65–H89": 2.29, "S106–Si64": 3.17}, "bonded_neighbours_Å": {"Si64": "N65 1.61, N43 1.63, N55 1.67", "N65": "Si64 1.61, Si47 1.69", "H89": "S106 1.35", "S106": "H89 1.35, C107 1.77"}, "bader_charges_e": {"Si64": 3.06, "N65": -2.3, "H89": 0.08, "S106": -0.03}, "gap_eV": {"r²SCAN+rVV10": 3.36, "HSE06-D3(BJ)": 4.17}, "dipole_e_Å": 0.08}, {"state": "the surface after the step", "is": "a minimum", "bonded_neighbours_Å": {"Si64": "N65 1.60, N43 1.63, N55 1.67", "N65": "Si64 1.60, Si47 1.69"}, "bader_charges_e": {"Si64": 3.07, "N65": -2.3}, "gap_eV": {"r²SCAN+rVV10": 3.42, "HSE06-D3(BJ)": 4.28}, "band_edges_from_the_vacuum_eV": {"r²SCAN+rVV10": {"highest_filled": -5.32, "lowest_empty": -1.91}, "HSE06-D3(BJ)": {"highest_filled": -5.86, "lowest_empty": -1.58}}, "dipole_e_Å": -0.12}, {"state": "the products together on the surface", "bonded_neighbours_Å": {"Si64": "N65 1.61, N43 1.63, N55 1.67", "N65": "Si64 1.61, Si47 1.70", "H89": "S106 1.35", "S106": "H89 1.35, C107 1.77"}, "bader_charges_e": {"Si64": 3.07, "N65": -2.29, "H89": 0.04, "S106": 0.01}, "gap_eV": {"r²SCAN+rVV10": 3.19, "HSE06-D3(BJ)": 4.01}, "dipole_e_Å": -0.14}], "positions_Å": {"the constrained top": "N43 7.04 7.58 11.02; Si47 10.00 5.73 11.48; N55 8.97 8.89 12.36; Si64 8.17 7.43 12.20; N65 8.73 5.97 12.56; H89 7.12 5.97 14.20; S106 6.46 6.98 14.83; C107 7.72 7.40 16.00; C108 9.02 6.91 15.90; C109 9.95 7.25 16.88; C110 9.59 8.07 17.95; C111 8.29 8.56 18.03; C112 7.35 8.23 17.06; H113 9.31 6.28 15.07; H114 10.96 6.86 16.81; H115 10.32 8.33 18.71; H116 7.99 9.20 18.86; H117 6.34 8.61 17.12", "the surface after the step": "N43 7.03 7.58 11.03; Si47 10.01 5.73 11.48; N55 8.96 8.88 12.35; Si64 8.19 7.42 12.16; N65 8.74 5.97 12.57"}, "notes_on_the_results": {"doubts": ["Its top is no saddle, but a structure on the way that stands in for one, so it's rough."]}}], "rates": {"about": "Rates are by transition-state theory, from each named method's energies on r²SCAN+rVV10's structures, with a value for each temperature. The spread is the range of the methods' logarithms. rev-vdW-DF2 and optB88-vdW are close kin, so their agreement shows little. Gases are ideal, with their translation, rigid rotation, symmetry number and spin. Calculated vibrations are r²SCAN+rVV10's harmonic ones, of the whole molecule and of the surface's light atoms that it engages. A small imaginary one counts as real, and any under 50 cm⁻¹ is raised to that. Estimated vibrations come from a rule of ours, which turns a gas's rigid motions into soft vibrations and is fitted to calculated ones, so their prefactors are only typical ones. On 919 calculated states, most of them outside that fit, it misses the free energy's thermal part by 12% on average (about 13-fold in a rate at 280 °C), and by far more with bulky ligands, so it's shifted to match a like calculated state where there is one. Every site is taken to cover 0.2 nm², to match the calculated one, to ignore its neighbours and to trap each molecule that strikes it while it's empty. Desorption follows from that by detailed balance. “At once” marks a constant over kT/h, about 10¹³ s⁻¹, where this theory fails and no spread is given. A reaction's rate is how fast an unreacted site is converted for good, if that were its only reaction. A layer's group that leaves as a molecule counts as lost only once it's in the gas. Tunnelling, other conformers and a weakly bound molecule's free gliding are left out, so the spread isn't the whole error. These are single steps on an ideal face, and not rates of growth.", "celsius": [150, 250, 350, 450], "reactions": [{"equation": "C₆H₅S* + H* → PhSH", "note": "A constrained structure stands in for its transition state, so its rate is rough.", "vibrations": "calculated and estimated", "over_its_transition_state": {"log10_prefactor_per_second_at_250_C": 13.5, "arrhenius_activation_energy_eV_at_250_C": {"r²SCAN+rVV10": 2.94, "rev-vdW-DF2": 2.72, "optB88-vdW": 2.72, "HSE06-D3(BJ)": 3.1, "ωB97M-V": 3.01}, "log10_rate_constant_per_second": {"r²SCAN+rVV10": [-21.5, -14.9, -10.3, -7.0], "rev-vdW-DF2": [-18.9, -12.7, -8.5, -5.5], "optB88-vdW": [-18.9, -12.7, -8.5, -5.5], "HSE06-D3(BJ)": [-23.5, -16.4, -11.6, -8.1], "ωB97M-V": [-22.4, -15.5, -10.9, -7.5], "spread": [4.6, 3.7, 3.1, 2.6]}}, "log10_reverse_rate_constant_per_second": {"r²SCAN+rVV10": [11.5, 11.6, 11.6, 11.6], "rev-vdW-DF2": [11.4, 11.5, 11.5, 11.6], "optB88-vdW": [11.7, 11.7, 11.7, 11.7], "HSE06-D3(BJ)": [11.2, 11.3, 11.4, 11.4], "ωB97M-V": [10.9, 11.1, 11.2, 11.3], "spread": [0.8, 0.6, 0.5, 0.4]}, "desorption_of_its_by_product": {"log10_prefactor_per_second_at_250_C": 16.8, "arrhenius_activation_energy_eV_at_250_C": {"r²SCAN+rVV10": 0.72, "rev-vdW-DF2": 0.68, "optB88-vdW": 0.9, "HSE06-D3(BJ)": 0.86, "ωB97M-V": 0.83}, "log10_rate_constant_per_second": {"r²SCAN+rVV10": [8.3, 9.9, 11.0, 11.8], "rev-vdW-DF2": [8.7, 10.3, 11.3, 12.0], "optB88-vdW": [6.1, 8.1, 9.5, 10.5], "HSE06-D3(BJ)": [6.6, 8.6, 9.9, 10.8], "ωB97M-V": [7.0, 8.9, 10.1, 11.0], "spread": [2.6, 2.2, 1.8, 1.5]}}, "log10_rate_per_site_per_second": {"r²SCAN+rVV10": [-24.8, -16.5, -11.0, -7.2], "rev-vdW-DF2": [-21.7, -14.0, -9.0, -5.6], "optB88-vdW": [-24.6, -16.3, -10.7, -6.7], "HSE06-D3(BJ)": [-28.1, -19.2, -13.1, -8.8], "ωB97M-V": [-26.4, -17.8, -12.0, -7.9], "spread": [6.4, 5.2, 4.1, 3.2]}}]}, "notes_on_the_results": {"doubts": ["The layer is crowded, in that its weakest molecule gains 0.4 eV less than a lone one in r²SCAN+rVV10. Any one molecule's loss can relieve that, so a fast loss may only thin the layer."]}, "run_times": ["r²SCAN+rVV10 relaxation in our DFT code, with the learned potential PET-MAD choosing the steps, 3 runs (128 to 141 atoms): 35 to 51 s each on 16 vCPUs (AMD EPYC, Intel Xeon).", "r²SCAN+rVV10 single point in our DFT code, with a search for lower electronic states, 5 runs (128 to 141 atoms): 71 to 146 s each on 16 vCPUs (AMD EPYC, Intel Xeon).", "search for the step's paths with the learned potential PET-MAD and D3(BJ) (141 atoms): 5,818 s on 32 vCPUs (AMD EPYC).", "r²SCAN+rVV10 search for saddles and their ends in our DFT code, with the learned potential PET-MAD choosing the steps (141 atoms): 2,376 s on 16 vCPUs (AMD EPYC).", "search for the lowest product with the learned potential PET-MAD and D3(BJ) (141 atoms): 577 s on 32 vCPUs (Intel Xeon).", "r²SCAN+rVV10 relaxation of a molecule in our DFT code, with the learned potential PET-MAD choosing the steps (13 atoms): 60 s on 8 vCPUs (Intel Xeon).", "r²SCAN+rVV10 single point of a molecule in our DFT code, with a search for lower electronic states (13 atoms): 126 s on 8 vCPUs (Intel Xeon).", "r²SCAN+rVV10 search near a path's top in our DFT code, with the learned potential PET-MAD choosing the steps (141 atoms): 416 s on 16 vCPUs (AMD EPYC).", "rev-vdW-DF2 single point in our DFT code, with a search for lower electronic states, 4 runs (128 to 141 atoms): 29 to 81 s each on 16 vCPUs (AMD EPYC).", "optB88-vdW single point in our DFT code, with a search for lower electronic states, 4 runs (128 to 141 atoms): 32 to 154 s each on 16 vCPUs (AMD EPYC, Intel Xeon).", "HSE06-D3(BJ) single point in our DFT code, with a search for lower electronic states, 3 runs (128 to 141 atoms): 132 to 254 s each on 16 vCPUs (AMD EPYC, Intel Xeon).", "ωB97M-V single point in our DFT code, with a search for lower electronic states, 3 runs (128 to 141 atoms): 527 to 1,285 s each on 16 vCPUs (AMD EPYC, Intel Xeon).", "rev-vdW-DF2 single point of a molecule in our DFT code, with a search for lower electronic states (13 atoms): 19 s on 8 vCPUs (AMD EPYC).", "optB88-vdW single point of a molecule in our DFT code, with a search for lower electronic states (13 atoms): 79 s on 8 vCPUs (Intel Xeon).", "HSE06-D3(BJ) single point of a molecule in our DFT code, with a search for lower electronic states (13 atoms): 99 s on 8 vCPUs (Intel Xeon).", "ωB97M-V single point of a molecule in our DFT code, with a search for lower electronic states (13 atoms): 225 s on 8 vCPUs (Intel Xeon).", "HSE06-D3(BJ) single point in our DFT code, with a search for lower electronic states (141 atoms): 14 s on one H100.", "ωB97M-V single point in our DFT code, with a search for lower electronic states (141 atoms): 28 s on one H100.", "r²SCAN+rVV10 force constants by finite differences in our DFT code, 5 runs (128 to 141 atoms): 85 to 1,253 s each on 16 vCPUs (AMD EPYC, Intel Xeon).", "r²SCAN+rVV10 force constants by finite differences in our DFT code (13 atoms): 1,304 s on 8 vCPUs (Intel Xeon)."]}